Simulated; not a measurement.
{"formula": "ErMgSn", "space_group": "I4/mmm", "property": "electric field gradients and quadrupole couplings", "method": {"name": "r²SCAN", "program": "our DFT code", "known_error": "In our tests on 74 crystals, 83 quadrupole couplings of various elements lay typically 10% from the measured ones, and within 25% four times in five, though small ones can be far off."}, "notes": ["The gradients are for atoms at rest. Vzz is the tensor's principal value of largest size. A coupling is the size of eQVzz/h, for the isotope's tabulated quadrupole moment Q (Stone, IAEA, INDC(NDS)-0833, 2021).", "Spin–orbit coupling is left out, which can move the gradients at and beside Sn. In our tests it moved some heavy elements' by next to nothing, and Bi's in Bi₂Se₃ by over half.", "In our tests on five metals of lanthanides with 4f in the core, each relaxed in both codes, our DFT code's and VASP's gradients at atoms other than the lanthanide and Pt differed by up to a quarter, and small ones and their asymmetries by more.", "Any hyperfine field from the 4f moments of Er is left out.", "The remaining notes are on the crystal's structure and ground state.", "Er is calculated as trivalent, with its 4f electrons held in the core, so their moment and levels are left out. Its PAW file is pslibrary's, regenerated with an added f projector that was set by agreement with VASP.", "The ground state's values with spin–orbit coupling are our DFT code's without it, plus the changes that VASP finds in r²SCAN, since our DFT code can't add it with our PAW files that hold 4f electrons in the core."], "caution": "Some of these results are doubtful; see the notes after them.", "structure": {"cell": {"a": 4.354, "c": 15.756}, "sites": [["Er", "4e", 0, 0, 0.1666], ["Mg", "4c", 0, 0.5, 0], ["Sn", "4e", 0, 0, 0.363]], "relaxed_in": "r²SCAN", "starting_structure": "a calculated one from the Materials Project"}, "values": {"sites": {"Er": {"Vzz_1e21_V_per_m2": null}, "Mg": {"Vzz_1e21_V_per_m2": 0.47, "asymmetry": 0.15, "Vzz_axis": "at right angles to c", "isotope": "25Mg", "quadrupole_coupling_size_MHz": 2.28, "highest_NQR_line_MHz": 0.682}, "Sn": {"Vzz_1e21_V_per_m2": 6.49, "asymmetry": 0.0}}}, "ground_state": {"method": "r²SCAN", "program": "our DFT code", "energy_above_hull_meV_per_atom": 0, "magnetic_order_without_4f_moments": "none"}, "notes_on_the_results": {"notes": ["In 10²¹ V/m², Vzz comes out as +3.39 (asymmetry 0.00) at Er. That isn't given as a value, since the 4f electrons are frozen as a round shell, which leaves out their own gradient.", "At Sn, a coarser mesh of k-points may change the gradient by up to a quarter, or by 0.04 × 10²¹ V/m² where it is small.", "The remaining notes are on the crystal's structure and ground state.", "Learned potentials relaxed some other structures of this formula and put them higher, and DFT didn't calculate them, so one may still be lower."]}, "run_times": {"this_property": ["Our DFT code, r²SCAN single point with electric field gradients (6 atoms, 2,700 k-points): 8 s on 16 vCPUs (AMD EPYC).", "Our DFT code, r²SCAN single point with electric field gradients (6 atoms, 1,600 k-points): 21 s on 4 vCPUs (AMD EPYC).", "Together these used 3.5 vCPU-minutes."]}}